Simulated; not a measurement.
{"reaction": "[Co(NH₃)₂(H₂O)₄]³⁺ + NH₃ ⇌ [Co(NH₃)₃(H₂O)₃]³⁺ + H₂O", "what": "Binding of NH₃, to give Co(III) with 3 × ammonia, at a net charge of +3", "ligand": {"name": "ammonia", "as_a_neutral_molecule": "NH₃", "SMILES_without_its_movable_protons,_and_with_its_donors_numbered": "[NH3:1]"}, "about": "An equilibrium in water at 25 °C and infinite dilution, of the sort that decides what wet etches, cleans and polishes dissolve and keep in solution. A complex here has one central atom, and is given in its lowest form found, with whatever number of bound waters that has. Ions and ligands are crossed to fill series, so many of these species would really precipitate, polymerise or react further, or form too slowly to be seen, and none of that is considered.", "series": ["Binding of NH₃, to give M(III) with 3 × ammonia, at a net charge of +3", "Binding of L, with a charge of 0, to give Co(III) with 3 × L, at a net charge of +3", "Binding of NH₃, to give Co(III) with n × ammonia, at a net charge of +3"], "method": {"solvent": "There are two models of the water, both inside a continuum. The fuller one gives each solute 12 explicit outer waters, beyond any that are bound to its centre. The other has no outer waters. The continuum has no hydrogen bonds, and hydrates small or highly charged ions too weakly, so without outer waters a reaction that neutralises charge is often too favourable by many powers of ten.", "structures": "The learned potential OrbMol-v2, with a cheap continuum and corrections from DFT, searched the number of bound waters, the donors, the protons' places, the shape and the conformation. The lowest forms were then relaxed in B3LYP-D4 by PySCF, in C-PCM water with SMD's radii, with def2-SVP on H to F, def2-TZVP on heavier atoms (less the main groups' f functions), and diffuse functions on N, chalcogens and halogens. They were ranked by their free energy in ωB97M-V, the main method, less 8 kJ/mol for each bound water, which is our estimate of its gain from outer waters. The lowest was given outer waters, as were any close second and any likely form with one or two more bound waters, which may last only among outer ones. The lowest of those was then taken, by that method and the potential's vibrations, or by DFT's own where those were in doubt. It's used in every method. The model with no outer waters uses the form from which that cluster was begun, which needn't be its own lowest. Except under its clusters, a species is described below as it is with no outer waters.", "outer_waters": "The learned potential searched about 250 arrangements of the outer waters on that form, and B3LYP-D4 relaxed the whole of the likeliest cluster in which the solute keeps its protons and ligands. Its vibrations are from one-sided differences of DFT's forces, less the potential's estimate of their anharmonic error. A solute X has the chemical potential of X(H₂O)₁₂, less that of (H₂O)₁₂ at a twelfth of the liquid's concentration. One minimum so stands for the liquid's many arrangements. Bound waters may come off as it relaxes, which leaves more than 12 outer ones, and those further ones are subtracted at water's own chemical potential. The solute's conformation isn't searched again among the waters, so it may keep an inner hydrogen bond that they would really open. A free ligand, or an ion with only water's ligands, usually has the mean of two or three independent searches. Any CCSD(T) value with outer waters is ωB97M-V's, plus what CCSD(T) changes in the reaction without them, in which each proton is for this counted as H₃O⁺ less H₂O. There is none if a species has another form among the waters.", "free_energies": "All methods share the terms for nuclear motion: a rigid rotor with B3LYP-D4's unscaled harmonic vibrations, from differences of its forces, with Grimme's free-rotor entropy for modes under about 100 cm⁻¹. Small imaginary wavenumbers, which waters' nearly free turns often give, count as real. The terms include the spin's multiplicity and the symmetry number, which for a complex and its clusters is that of its donors on the nearest ideal polyhedron, halved if it's chiral and its ligand isn't. A linear complex has the whole molecule's, if that is larger. Other forms, conformers and orbital degeneracy aren't counted. Solutes are at 1 mol/L, and water is the pure liquid.", "stand_ins": "So it searched again, with a closed-shell element standing in for the centre, for the forms of [Co(NH₃)₂(H₂O)₄]³⁺, and for the forms of [Co(NH₃)₃(H₂O)₃]³⁺. DFT relaxed both results with the real element, and the second was taken if it was clearly lower or a new form.", "energies": "Final energies are single points by PySCF, in the def2-TZVPD basis with density fitting, in SMD's continuum of water at 25 °C, with SMD18's radii for Br and I and at least 2 Å for each metal. Elements past Kr have def2's scalar-relativistic core potentials, and there is no other relativity, no spin–orbit coupling and no counterpoise correction. The second continuum is C-PCM, with 1.2 times the van der Waals radii (1.32 Å for H, and at least 2.4 Å for metals) and no surface tensions. The values in a vacuum are on the same structures. There most ions with two or more negative charges don't bind their last electrons, which only the basis holds in. CCSD(T) is a composite estimate of its basis limit in a vacuum, with ωB97M-V's solvation energy added: Hartree–Fock in quadruple zeta, MP2's correlation extrapolated from triple and quadruple zeta (both by PySCF), and Psi4's DLPNO-CCSD(T) less its local MP2 in triple zeta, with its normal cut-offs, but for a tight one on pairs and looser ones on triples. The bases are jun-cc-pV(n+d)Z for H, B to F and Al to Cl, cc-pwCVnZ for the d block, and aug-cc-pwCVnZ less its highest diffuse shell for the heavier p block, with core potentials from Cu on. The d block's outer cores and the heavier p block's d shells are correlated, and other cores are frozen. On 14 small reactions of ours, the local approximation was 0.014 eV (0.6% of their mean size) from canonical CCSD(T) on average, and at most 0.04 eV (3%), and bound every complex a little too weakly.", "water": "With outer waters, a water molecule's chemical potential is the step from (H₂O)₁₂ to (H₂O)₁₃, by the means of about 16 searches of each. Without them, it's that of one molecule in the continuum, at 55.34 mol/L.", "properties": "Charges, spins and Wiberg's bond orders are of ωB97M-V's orbitals in SMD, in intrinsic atomic orbitals that are built on the free atoms' Hartree–Fock orbitals. The frontier levels are that calculation's too, where the lowest empty one is often a diffuse state, and the dipole is about the centre of mass.", "tests": "Of 464 species that were searched again with twice the starts, 13 came out over 14 kJ/mol lower with outer waters, which is 2.5 powers of ten in a constant, and 13 as much higher. The largest fall was 25 kJ/mol. Of 925 searches of outer waters on ions that had several, 1 ended over 25 kJ/mol above their middle one, or the lower of two. Such a stray is left out, but wouldn't be noticed in a complex with a ligand, which nearly always has only one. In 189 reactions with no outer waters, ωB97M-V/def2-QZVPPD was 2.9 kJ/mol from the main method on average (4.2% of their free energies' mean size). In 189 reactions with no outer waters, ωB97M-V by Psi4 was 0.9 kJ/mol from the main method on average (1.3% of their free energies' mean size).", "runs": "The runs below include those on rival forms, whose warnings needn't apply to the forms that are used."}, "results": [{"model": "with 12 outer waters", "equation": "[Co(NH₃)₂(H₂O)₄]³⁺ + NH₃ ⇌ [Co(NH₃)₃(H₂O)₃]³⁺ + H₂O", "known_error": "Against 553 binding constants that were measured, or follow from measured constants, ωB97M-V's values with 12 outer waters were 2.5 powers of ten off on average (50% of their mean size), with a mean error of +1.8. The other methods' average misses were: PBE0-D3(BJ) 3.3, r²SCAN-D4 2.9, CCSD(T) 2.5 (on 131). Between like-charged cases that differ only in the ion or the ligand, the 2741 changes were off by 67% of their measured mean size, and 92% of the 1754 of a power of ten or more had the right sign. Within one oxidation state, the 2708 changes were off by 67% of their measured mean size, and 92% of the 1736 of a power of ten or more had the right sign. The check of ωB97M-V, whose marks were 2 powers of ten, 50% and 85%, was missed. For the 270 with a ligand that we class, like this one, as binding by one donor, the mean error was +0.3, with a standard deviation of 1.9. For the 2 with this ion, the mean error was +4.0. For the 23 with this ligand, the mean error was +1.3, with a standard deviation of 1.1. Too few have this case's charges to give an error for those.", "scatter": "Independent searches of one solute's outer waters scatter by about 6 kJ/mol, which here is a standard deviation of about 1.5 in the value.", "log₁₀ K of binding": {"ωB97M-V": 7.0, "PBE0-D3(BJ)": 7.5, "r²SCAN-D4": 6.5, "CCSD(T)": 7.5}, "agreement": "The 4 methods agree in sign, and span 1.0, or 14% of ωB97M-V's value. They share the structures and the model of the water, whose errors aren't in that spread."}, {"model": "with no outer waters", "equation": "[Co(NH₃)₂(H₂O)₄]³⁺ + NH₃ ⇌ [Co(NH₃)₃(H₂O)₃]³⁺ + H₂O", "known_error": "Against 553 binding constants that were measured, or follow from measured constants, ωB97M-V's values with no outer waters were 9.3 powers of ten off on average (185% of their mean size), with a mean error of +9.3. The other methods' average misses were: PBE0-D3(BJ) 10.0, r²SCAN-D4 10.1, LC-ωPBE-D3(BJ) 10.4, CCSD(T) 9.1 (on 188). Between like-charged cases that differ only in the ion or the ligand, the 2741 changes were off by 121% of their measured mean size, and 93% of the 1754 of a power of ten or more had the right sign. Within one oxidation state, the 2708 changes were off by 120% of their measured mean size, and 93% of the 1736 of a power of ten or more had the right sign. The check of ωB97M-V, whose marks were 2 powers of ten, 50% and 85%, was missed. For the 270 with a ligand that we class, like this one, as binding by one donor, the mean error was +6.9, with a standard deviation of 5.1. For the 2 with this ion, the mean error was +27.5. For the 23 with this ligand, the mean error was +3.0, with a standard deviation of 1.5. Too few have this case's charges to give an error for those.", "log₁₀ K of binding": {"ωB97M-V": 11.7, "PBE0-D3(BJ)": 12.7, "r²SCAN-D4": 12.1, "LC-ωPBE-D3(BJ)": 13.3, "CCSD(T)": 12.2}, "agreement": "The 5 methods agree in sign, and span 1.6, or 14% of ωB97M-V's value. They share the structures and the model of the water, whose errors aren't in that spread.", "in_another_continuum": {"ωB97M-V in C-PCM": 13.1}}], "free_energy's_parts_kJ_per_mol": {"ωB97M-V energy in a vacuum": -93.0, "ωB97M-V SMD solvation": 18.3, "B3LYP-D4 nuclear motion, with spin and symmetry": 8.1, "total with no outer waters": -66.6, "ωB97M-V change to the model with outer waters": 26.5, "total with 12 outer waters": -40.1}, "species": [{"species": "[Co(NH₃)₂(H₂O)₄]³⁺", "spin": "singlet", "spins_tried": ["singlet", "quintet"], "coordination_number": 6, "shape": "octahedral", "opposite_each_other": ["H₂O and H₂O", "H₂O and NH₃", "H₂O and NH₃"], "bonds_to_the_centre": [{"donor": "NH₃", "B3LYP-D4_lengths_Å": [1.919, 1.921], "ωB97M-V_bond_orders": [0.52, 0.52]}, {"donor": "H₂O", "B3LYP-D4_lengths_Å": [1.928, 1.929, 1.964, 1.967], "ωB97M-V_bond_orders": [0.34, 0.34, 0.28, 0.28]}], "ωB97M-V_charges_e": {"Co": 1.44, "NH₃, on average": 0.36, "H₂O, on average": 0.21}, "most_positive_proton": {"on": "O", "ωB97M-V_charge_e": 0.457, "B3LYP-D4_bond_length_Å": 0.976}, "ωB97M-V_levels_eV": {"highest filled": -12.877, "lowest empty": -1.021}, "ωB97M-V_dipole_D": 3.41, "ωB97M-V_SMD_solvation_energy_kJ_per_mol": -1977.1, "CCSD_T1_diagnostic": 0.0271, "B3LYP-D4_zero_point_energy_kJ_per_mol": 490.5, "symmetry_number": 2, "searched": {"relaxations by the learned potential": 1056, "constitutions ranked by DFT": 26, "forms that DFT began to relax": 36}, "other_forms": [{"form": "[Co(NH₃)₂(H₂O)₄]³⁺", "spin": "singlet", "shape": "octahedral", "donors": {"NH₃": 2, "H₂O": 4}, "free_energy_above_it_with_no_outer_waters_kJ_per_mol": {"ωB97M-V": -4.7, "PBE0-D3(BJ)": -4.7, "r²SCAN-D4": -4.6, "LC-ωPBE-D3(BJ)": -4.8}}], "its_clusters_with_outer_waters": [{"hydrogen_bonds_given_to_the_outer_waters": 12, "hydrogen_bonds_taken_from_them": 2, "ωB97M-V_charge_on_them_e": 0.78, "B3LYP-D4_bonds_to_the_centre_Å": {"NH₃": [1.932, 1.938], "H₂O": [1.925, 1.93, 1.965, 1.965]}, "ωB97M-V_chemical_potential_less_that_with_no_outer_waters_kJ_per_mol": -75.8}]}, {"species": "NH₃", "spin": "singlet", "most_positive_proton": {"on": "N", "ωB97M-V_charge_e": 0.304, "B3LYP-D4_bond_length_Å": 1.023}, "ωB97M-V_most_negative_donor's_charge_e": -0.91, "ωB97M-V_levels_eV": {"highest filled": -10.225, "lowest empty": 1.528}, "ωB97M-V_dipole_D": 2.06, "ωB97M-V_SMD_solvation_energy_kJ_per_mol": -13.8, "CCSD_T1_diagnostic": 0.0081, "B3LYP-D4_zero_point_energy_kJ_per_mol": 88.7, "symmetry_number": 3, "searched": {"relaxations by the learned potential": 88, "constitutions ranked by DFT": 1, "forms that DFT began to relax": 1}, "its_clusters_with_outer_waters": [{"hydrogen_bonds_given_to_the_outer_waters": 0, "hydrogen_bonds_taken_from_them": 1, "ωB97M-V_charge_on_them_e": -0.11, "ωB97M-V_chemical_potential_less_that_with_no_outer_waters_kJ_per_mol": 13.4}, {"hydrogen_bonds_given_to_the_outer_waters": 0, "hydrogen_bonds_taken_from_them": 1, "ωB97M-V_charge_on_them_e": -0.12, "ωB97M-V_chemical_potential_less_that_with_no_outer_waters_kJ_per_mol": 7.4}, {"hydrogen_bonds_given_to_the_outer_waters": 1, "hydrogen_bonds_taken_from_them": 1, "ωB97M-V_charge_on_them_e": -0.1, "ωB97M-V_chemical_potential_less_that_with_no_outer_waters_kJ_per_mol": 12.0}]}, {"species": "[Co(NH₃)₃(H₂O)₃]³⁺", "spin": "singlet", "spins_tried": ["singlet", "quintet"], "coordination_number": 6, "shape": "octahedral", "opposite_each_other": ["H₂O and NH₃", "H₂O and NH₃", "H₂O and NH₃"], "bonds_to_the_centre": [{"donor": "NH₃", "B3LYP-D4_lengths_Å": [1.924, 1.925, 1.926], "ωB97M-V_bond_orders": [0.5, 0.5, 0.5]}, {"donor": "H₂O", "B3LYP-D4_lengths_Å": [1.973, 1.974, 1.975], "ωB97M-V_bond_orders": [0.27, 0.27, 0.27]}], "ωB97M-V_charges_e": {"Co": 1.39, "NH₃, on average": 0.35, "H₂O, on average": 0.19}, "most_positive_proton": {"on": "O", "ωB97M-V_charge_e": 0.451, "B3LYP-D4_bond_length_Å": 0.974}, "ωB97M-V_levels_eV": {"highest filled": -12.778, "lowest empty": -0.597}, "ωB97M-V_dipole_D": 1.31, "ωB97M-V_SMD_solvation_energy_kJ_per_mol": -1941.8, "CCSD_T1_diagnostic": 0.0281, "B3LYP-D4_zero_point_energy_kJ_per_mol": 522.8, "symmetry_number": 3, "searched": {"relaxations by the learned potential": 1056, "constitutions ranked by DFT": 27, "forms that DFT began to relax": 37}, "other_forms": [{"form": "[Co(NH₃)₃(H₂O)₃]³⁺", "spin": "singlet", "shape": "octahedral", "donors": {"NH₃": 3, "H₂O": 3}, "free_energy_above_it_with_no_outer_waters_kJ_per_mol": {"ωB97M-V": 5.9, "PBE0-D3(BJ)": 5.8, "r²SCAN-D4": 5.4, "LC-ωPBE-D3(BJ)": 6.0}}], "B3LYP-D4_harmonic_wavenumbers_cm⁻¹": "40 68 83 102 124 174 209 227 239 263 275 286 294 303 327 398 405 436 516 518 529 559 596 651 765 789 804 809 825 830 860 869 892 1319 1325 1347 1574 1575 1577 1585 1589 1591 1625 1632 1636 3425 3426 3430 3533 3533 3534 3537 3539 3540 3708 3710 3712 3775 3777 3779", "B3LYP-D4_atoms_Å": "Co 0.000 0.000 0.000; N -0.540 0.752 1.687; H -1.380 1.331 1.580; H -0.745 0.050 2.406; H 0.208 1.354 2.048; N -1.531 -1.168 0.005; H -1.742 -1.565 0.927; H -1.399 -1.957 -0.638; H -2.360 -0.651 -0.306; N 1.053 -1.337 0.900; H 0.547 -1.835 1.640; H 1.886 -0.923 1.332; H 1.371 -2.035 0.220; O 0.596 -0.754 -1.725; O -1.090 1.349 -0.941; O 1.559 1.212 0.005; H -0.095 -0.949 -2.385; H 1.243 -0.190 -2.187; H -0.952 2.278 -0.679; H -0.974 1.331 -1.908; H 2.397 0.826 -0.307; H 1.433 2.021 -0.523", "its_clusters_with_outer_waters": [{"hydrogen_bonds_given_to_the_outer_waters": 10, "hydrogen_bonds_taken_from_them": 1, "ωB97M-V_charge_on_them_e": 0.64, "B3LYP-D4_bonds_to_the_centre_Å": {"NH₃": [1.934, 1.935, 1.94], "H₂O": [1.958, 1.961, 1.972]}, "ωB97M-V_chemical_potential_less_that_with_no_outer_waters_kJ_per_mol": -47.4}], "the_first_cluster's_B3LYP-D4_atoms_Å": "Co 0.000 0.000 0.000; N -0.414 0.538 1.818; H -1.236 1.150 1.861; H -0.576 -0.278 2.426; H 0.368 1.068 2.211; N -1.184 -1.520 0.180; H -1.135 -1.924 1.128; H -0.974 -2.261 -0.494; H -2.150 -1.226 0.017; N 1.480 -1.073 0.631; H 1.509 -1.195 1.646; H 2.369 -0.646 0.356; H 1.451 -2.016 0.209; O 0.487 -0.568 -1.810; O -1.505 1.032 -0.747; O 1.184 1.551 -0.196; H -0.256 -0.919 -2.376; H 0.929 0.152 -2.325; H -1.889 1.689 -0.099; H -1.225 1.588 -1.531; H 1.916 1.627 0.488; H 0.713 2.427 -0.193; O -0.766 2.670 -2.725; H 0.095 2.337 -3.066; H -1.335 2.820 -3.495; O -3.561 -0.252 -2.201; H -2.969 0.238 -1.591; H -4.171 -0.741 -1.628; O -0.697 -2.165 3.013; H -0.081 -2.921 2.836; H -1.395 -2.523 3.581; O -2.231 2.862 1.034; H -1.564 3.485 0.666; H -3.091 3.297 0.931; O -1.496 -1.660 -3.216; H -2.330 -1.207 -2.920; H -1.476 -1.592 -4.183; O 4.824 -0.315 0.702; H 4.750 -0.511 -0.246; H 4.699 -1.172 1.139; O 1.701 1.534 -3.019; H 2.095 1.843 -2.183; H 2.417 1.511 -3.672; O 1.313 -3.822 -0.375; H 2.052 -4.279 -0.803; H 0.535 -3.940 -0.976; O 0.966 -4.212 2.327; H 1.114 -4.121 1.355; H 1.850 -4.164 2.723; O -0.863 -4.040 -1.996; H -1.158 -3.236 -2.487; H -1.671 -4.440 -1.639; O 3.165 1.719 1.525; H 3.776 0.980 1.282; H 2.897 1.538 2.439; O -0.128 3.923 -0.363; H -0.394 3.762 -1.297; H 0.386 4.745 -0.362"}], "run_times": ["a search by a learned potential (OrbMol-v2, with a cheap continuum), with single points by B3LYP-D4 in C-PCM water in PySCF, 8 runs (3 to 25 atoms): 18 to 383 s each on 8 vCPUs (AMD EPYC, Intel Xeon).", "relaxation of the likeliest forms by B3LYP-D4 in C-PCM water, in PySCF, 10 runs (21 to 25 atoms): 280 to 2,624 s each on 8 vCPUs (AMD EPYC, Intel Xeon).", "a search by a learned potential (OrbMol-v2, with a cheap continuum), with single points and forces by B3LYP-D4 in C-PCM water in PySCF, 4 runs (21 to 25 atoms): 245 to 508 s each on 8 vCPUs (AMD EPYC, Intel Xeon).", "a search by a learned potential (OrbMol-v2, with a cheap continuum and a closed-shell stand-in for the centre), with single points and forces by B3LYP-D4 in C-PCM water in PySCF, 2 runs (21 to 22 atoms): 400 to 436 s each on 8 vCPUs (AMD EPYC).", "relaxation of the likeliest forms by B3LYP-D4 in C-PCM water, in PySCF, 2 runs (3 to 4 atoms): 17 to 23 s each on 4 vCPUs (AMD EPYC).", "vibrations by B3LYP-D4 in C-PCM water, in PySCF, 2 runs (3 to 4 atoms): 5 to 7 s each on 4 vCPUs (AMD EPYC).", "def2-TZVPD single points in PySCF, in four functionals in SMD water, and in ωB97M-V also in C-PCM and a vacuum, 17 runs (3 to 24 atoms): 11 to 894 s each on 4 vCPUs (AMD EPYC, Intel Xeon).", "vibrations by B3LYP-D4 in C-PCM water, in PySCF, 4 runs (21 to 22 atoms): 290 to 437 s each on 16 vCPUs (AMD EPYC).", "a search of outer waters by a learned potential (OrbMol-v2, with a cheap continuum), 7 runs (40 to 58 atoms): 514 to 1,259 s each on 32 vCPUs (AMD EPYC).", "relaxation with outer waters by B3LYP-D4 in C-PCM water, in PySCF, 7 runs (40 to 58 atoms): 252 to 1,591 s each on 16 vCPUs (AMD EPYC, Intel Xeon).", "def2-TZVPD single points in PySCF, in three functionals in SMD water, 4 runs (57 to 58 atoms): 1,265 to 1,730 s each on 16 vCPUs (AMD EPYC, Intel Xeon).", "vibrations with outer waters by B3LYP-D4 in C-PCM water, in PySCF, 7 runs (40 to 58 atoms): 763 to 3,020 s each on 32 vCPUs (AMD EPYC, Intel Xeon).", "def2-TZVPD single points in PySCF, in three functionals in SMD water, 3 runs (40 atoms): 663 to 699 s each on 8 vCPUs (AMD EPYC)."]}